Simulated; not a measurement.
{"formula": "PtCrSnO6", "space_group": "P4_2nm", "property": "band gap and magnetic moments under pressure", "method": {"name": "r²SCAN, from cells of slightly less and more volume with the shape and atoms relaxed, at 0 K", "program": "dft", "known_error": "In our tests of r²SCAN on nine mostly stiff crystals without moments, the gap's dE/d ln V was on average 1.0 eV from the measured one and its dE/dP 7 meV per GPa, though a soft crystal's error per GPa can be many times that, and those tests say nothing of a magnet's slopes."}, "notes": ["The slopes leave out spin–orbit coupling, which can change them.", "The remaining notes are on the crystal's structure and ground state.", "r²SCAN can choose the wrong magnetic order, or give one to a crystal that really has none."], "caution": "The crystal's structure or ground state is in some doubt; see the notes after the results.", "structure": {"cell": {"a": 4.569, "c": 9.321}, "sites": [["Pt", "2a", 0, 0, 0], ["Cr", "2a", 0, 0, 0.3354], ["Sn", "2a", 0, 0, 0.6662], ["O", "4c", 0.185, 0.185, 0.1726], ["O", "4c", 0.2026, 0.2026, 0.8363], ["O", "4c", 0.1931, 0.1931, 0.4937]], "relaxed_in": "r²SCAN", "starting_structure": "a calculated one from the Alexandria database"}, "values": {"gap_slope_with_pressure_meV_per_GPa": 8.5, "gap_slope_with_log_volume_eV": -1.98, "least_direct_gap_slope_with_log_volume_eV": -1.75, "log_moment_slope_with_log_volume": 1.15, "hydrostatic_bulk_modulus_GPa": 234}, "ground_state": {"method": "r²SCAN", "program": "dft", "energy_above_hull_meV_per_atom": 46, "band_gap_eV": 0.17, "band_gap_with_spin_orbit_eV": 0.16, "magnetic_order": "ferromagnetic"}, "notes_on_the_results": {"notes": ["With 1% less and more volume (steps of 0.01 in ln V), and the shape and atoms relaxed, in the same magnetic order, the pressure changes by +2.40 and −2.28 GPa, which is a bulk modulus of 234 GPa. Each 1% of volume changes a by 0.40% and c by 0.20%.", "The r²SCAN gap changes by +19 meV when squeezed and by −20 meV when stretched, so dE/d ln V is −1.98 eV and dE/dP is 8.5 meV per GPa.", "The least direct gap changes by +17 meV when squeezed and by −18 meV when stretched, so its dE/d ln V is −1.75 eV and its dE/dP is 7.5 meV per GPa.", "The integral of the spin density's size, which is 0.29 μB per atom, changes by −1.10% when squeezed and by +1.20% when stretched, so d ln m/d ln V is 1.15. The net moment doesn't change.", "The remaining notes are on the crystal's structure and ground state.", "Without a U, the gap in r²SCAN of a compound with moments on an open d shell can be several times too narrow."]}, "run_times": {"this_property": ["r²SCAN relaxation in a fixed cell, 5 runs (18 atoms, 192 k-points, spin-polarised): from 15 s (1 step) to 31 s (4 steps) on 16 vCPUs (AMD EPYC), summing to 1.9 min.", "r²SCAN single point with band energies, 3 runs (18 atoms, 192 k-points, spin-polarised): from 25 s to 26 s (both of those: bands at 76 k-points) on 16 vCPUs (AMD EPYC), summing to 76 s.", "Together these used 50 vCPU-minutes."]}}